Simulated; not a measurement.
{"material": "amorphous SiO₂/largely crystalline HfO₂ with an oxide layer of 75% Dy and 25% Cs", "family": "dipole layers between amorphous silica and largely crystalline hafnia", "design": {"dopant": "Dy", "codopant": "Cs", "share": 25}, "added_cations_1e14_per_cm2": {"Cs": 1.81, "Dy": 5.44}, "method": "Learned potentials made this structure. NEP89 quenched the two films, and PET-MAD relaxed them, and then, with every mass set to 25 u, melted the middle of the stack at 5000 K, held it at 3200 K for 4.5 ps, cooled it to 1400 K in 9 ps and then to 100 K, and relaxed it. r²SCAN in our DFT code at 500 eV (PAW, Γ point, dipole correction) then relaxed it for up to 12 steps, towards 0.12 eV/Å. Atoms tagged 0 stayed where the potentials put them, and those tagged 2 moved as one body. The undoped stacks' and crystalline oxides' values were calculated beforehand in our DFT code, with the same PAW files. A threshold shift is the vacuum step of a blank, which is the same stack with a layer of HfO₂, less this stack's. The learned potential is poor for open 4f shells, so it melted Y in place of Dy, and only the DFT relaxation tells the two apart. There Dy is trivalent, with its 4f electrons held in the core, so their levels are left out of the gap.", "check_against_measurements": "This method missed its check: for six elements, differences between mean shifts were 0.32 V off, where 0.25 was allowed and predicting no change gives 0.44. That supports a large change's direction, and not its size. The other quantities are unchecked. No measured shift was compared for Cs. Measured with Dy alone, in other stacks: about −0.25 V from a 1 nm cap, of which an unknown share reached the interface (Van Elshocht et al., Journal of Vacuum Science and Technology B 27, 209, 2009).", "limits": "There is no silicon channel, gate metal or fixed charge, and the layer was put at the interface by hand. The potentials have no explicit long-range electrostatics. PET-MAD's energies favour large dipoles more than r²SCAN's do, so it probably exaggerates differences between layers. The slab's free faces can set its gap. The melt's height is fixed by an assumed volume for each oxide, which the added thickness mostly repeats.", "note": "This is one small glass. Its step scatters from glass to glass by 0.6 to 1.2 V, depending on the layer, so only the mean of many is a prediction. A state's shares are as our DFT code divides it among the atoms, and another division would give other shares.", "caution": "Some of these results are doubtful; see the notes after them.", "zero_of_the_shifts": "The blank only adds HfO₂ to HfO₂, which should shift nothing, yet its vacuum step lies 0.26 ± 0.05 V from that of the stack with no layer, for an unknown cause. So the zero of these shifts is unsure by about that much, and those from the blank were mostly more negative than the measured ones.", "threshold_shift_of_all_cells_V": {"mean": -0.76, "standard_error": 0.079, "cells": 125, "mean_from_the_stack_with_no_layer": -0.489}, "r2SCAN": {"vacuum_step_hafnia_less_silica_eV": -0.244, "slab_gap_eV": 3.901, "highest_filled_state_shares": {"O": 0.92, "Si": 0.0, "Hf": 0.04, "Dy": 0.02, "Cs": 0.03}, "lowest_empty_state_shares": {"O": 0.52, "Si": 0.07, "Hf": 0.02, "Dy": 0.32, "Cs": 0.07}, "threshold_shift_V": -0.772, "largest_force_left_eV_per_angstrom": 0.062, "dopants": {"Cs": {"effective_coordination_number": 5.77, "oxygen_bond_angstrom": 2.976, "share_of_its_oxygens_on_Si": 0.67, "share_of_its_oxygens_on_Hf": 0.33}, "Dy": {"effective_coordination_number": 4.72, "oxygen_bond_angstrom": 2.236, "share_of_its_oxygens_on_Si": 0.56, "share_of_its_oxygens_on_Hf": 0.48}}, "Si_O_Si_bridges": 41, "oxygens_on_one_Si": 14, "O_O_bonds": 0}, "structure_from_the_learned_potentials": {"cell_angstrom": [10.5, 10.5, 30.0], "elements": "O Si O O O Si Si Si Si O O Si O O O O Si O O O O O O Si O Si O O O O O Si O O O O Si O O Si O O Si O Si Si O O O Si Si Si Si O Si Si O Si O O O Si Si O O O O O O O O O O Hf O O O Hf Hf Hf O O O Hf O O O O Hf Hf Hf Hf O Hf Hf O O O O O Hf Hf O O O Hf Hf Hf O O O O O O O Hf O O O O O O O Hf O O Hf Hf Hf O O Hf O O O O Hf O O O O O O Hf Dy Cs O O Dy O O Dy Dy Dy O Cs O O O O O Dy", "tags": "100111011111110000011000110101110111101010111000010100011101000001110001222211122121211111112122112221212221222211121112211212122111221122112212111111111111111111", "positions_angstrom": [[6.436, 10.139, 11.978], [4.524, 10.298, 6.057], [1.972, 4.996, 6.603], [5.506, 7.628, 12.207], [3.601, 6.322, 13.479], [0.956, 3.716, 12.478], [3.104, 3.962, 7.174], [8.467, 6.729, 11.349], [6.695, 8.66, 12.619], [1.088, 8.772, 10.138], [10.167, 9.765, 15.08], [2.155, 9.446, 11.137], [1.595, 2.595, 13.462], [7.162, 3.633, 10.917], [4.598, 0.019, 7.695], [3.506, 0.895, 5.394], [0.924, 6.164, 7.068], [7.426, 4.479, 6.45], [9.435, 8.549, 8.767], [1.102, 8.108, 16.757], [5.622, 9.378, 9.647], [1.912, 10.171, 6.999], [0.801, 6.593, 8.638], [9.848, 1.529, 6.402], [9.981, 3.002, 12.225], [10.215, 8.395, 15.972], [3.828, 8.836, 5.833], [8.835, 4.826, 14.924], [4.62, 3.964, 6.506], [4.388, 3.467, 10.824], [3.783, 6.031, 10.806], [0.079, 7.695, 9.55], [3.237, 8.404, 8.352], [5.919, 1.442, 10.265], [5.999, 2.571, 12.79], [7.044, 8.818, 14.153], [6.599, 10.472, 10.392], [7.57, 10.186, 7.65], [10.275, 7.137, 14.741], [2.565, 8.672, 6.877], [0.599, 5.114, 13.368], [9.697, 3.078, 6.808], [5.769, 2.745, 11.223], [5.202, 7.655, 17.07], [3.999, 7.007, 12.113], [2.15, 1.126, 6.277], [9.974, 0.565, 7.715], [9.91, 5.659, 6.685], [6.497, 2.114, 7.038], [3.282, 4.552, 10.325], [7.138, 0.727, 6.467], [9.72, 5.783, 13.974], [8.919, 4.444, 7.156], [8.658, 4.427, 8.775], [4.135, 9.626, 8.98], [7.32, 4.624, 9.638], [3.216, 10.254, 10.172], [4.594, 9.213, 16.757], [6.092, 4.233, 8.653], [2.972, 8.301, 11.968], [2.488, 2.455, 7.173], [8.942, 10.105, 8.533], [6.124, 3.7, 7.109], [1.508, 7.546, 6.394], [8.492, 1.073, 5.622], [7.396, 6.087, 10.318], [8.208, 0.04, 9.967], [9.94, 6.809, 10.732], [3.309, 4.565, 8.639], [6.03, 0.002, 5.521], [0.724, 1.404, 5.544], [1.882, 4.146, 11.149], [3.608, 2.724, 22.788], [5.358, 3.84, 23.069], [0.111, 5.25, 22.587], [5.351, 5.211, 24.538], [3.53, 7.008, 18.888], [7.148, 0.316, 20.429], [8.819, 8.118, 19.2], [7.111, 1.257, 24.179], [7.108, 0.0, 22.597], [8.868, 9.328, 20.918], [1.857, 10.461, 24.551], [7.116, 5.495, 20.52], [7.105, 7.974, 22.78], [4.102, 9.54, 18.373], [2.007, 9.314, 20.578], [5.628, 4.506, 16.897], [4.17, 5.768, 17.3], [1.842, 2.786, 19.477], [0.03, 5.499, 20.479], [3.657, 0.242, 20.339], [3.596, 5.251, 22.588], [8.928, 2.82, 19.147], [8.862, 3.839, 23.072], [8.855, 5.214, 24.539], [2.719, 5.736, 16.106], [5.284, 4.143, 20.889], [8.863, 10.461, 24.549], [5.358, 10.462, 24.552], [5.356, 9.092, 23.079], [3.559, 5.56, 20.517], [3.605, 10.5, 22.595], [7.248, 1.597, 18.842], [0.11, 2.724, 22.79], [3.602, 6.502, 24.173], [1.858, 3.841, 23.076], [0.116, 0.225, 20.452], [0.11, 0.002, 22.591], [0.104, 7.976, 22.783], [5.362, 2.404, 24.599], [1.85, 7.654, 24.602], [8.885, 4.104, 20.94], [5.365, 6.634, 20.622], [7.124, 9.338, 19.003], [3.609, 1.255, 24.179], [8.922, 1.339, 20.705], [1.895, 1.344, 20.87], [8.843, 8.346, 16.84], [1.861, 2.404, 24.606], [5.356, 7.652, 24.601], [8.808, 6.67, 20.709], [0.245, 1.625, 18.915], [7.103, 6.504, 24.168], [3.468, 4.411, 18.786], [7.101, 5.25, 22.583], [5.498, 8.088, 19.216], [8.856, 9.092, 23.075], [0.11, 1.253, 24.179], [7.264, 4.204, 19.038], [7.173, 6.774, 18.753], [1.575, 7.989, 18.978], [7.112, 2.725, 22.785], [8.852, 7.654, 24.6], [10.443, 6.808, 18.825], [1.959, 4.12, 20.993], [1.854, 9.092, 23.076], [3.604, 7.975, 22.789], [5.229, 9.308, 20.862], [0.003, 9.355, 18.955], [1.855, 5.212, 24.549], [8.859, 2.405, 24.606], [0.235, 4.114, 19.064], [0.104, 6.506, 24.172], [7.777, 10.171, 15.585], [0.954, 3.417, 16.201], [3.438, 1.707, 18.848], [8.53, 1.399, 14.231], [8.025, 3.247, 13.277], [1.393, 10.348, 12.199], [3.468, 9.01, 15.632], [0.054, 0.936, 13.442], [7.709, 5.06, 17.031], [5.406, 2.862, 19.007], [5.739, 10.261, 16.337], [4.015, 0.783, 13.795], [8.01, 8.189, 11.771], [8.815, 3.304, 17.22], [1.757, 6.639, 20.583], [5.359, 1.316, 20.619], [8.641, 5.836, 12.71], [2.316, 7.357, 14.825]]}, "structure_after_r2SCAN": {"cell_angstrom": [10.5, 10.5, 30.0], "elements": "O Si O O O Si Si Si Si O O Si O O O O Si O O O O O O Si O Si O O O O O Si O O O O Si O O Si O O Si O Si Si O O O Si Si Si Si O Si Si O Si O O O Si Si O O O O O O O O O O Hf O O O Hf Hf Hf O O O Hf O O O O Hf Hf Hf Hf O Hf Hf O O O O O Hf Hf O O O Hf Hf Hf O O O O O O O Hf O O O O O O O Hf O O Hf Hf Hf O O Hf O O O O Hf O O O O O O Hf Dy Cs O O Dy O O Dy Dy Dy O Cs O O O O O Dy", "tags": "100111011111110000011000110101110111101010111000010100011101000001110001222211122121211111112122112221212221222211121112211212122111221122112212111111111111111111", "positions_angstrom": [[6.454, 10.144, 11.96], [4.524, 10.298, 6.057], [1.972, 4.996, 6.603], [5.567, 7.646, 12.149], [3.783, 6.13, 13.344], [0.974, 3.649, 12.329], [3.104, 3.962, 7.174], [8.446, 6.735, 11.298], [6.74, 8.677, 12.616], [1.108, 8.741, 10.146], [10.25, 9.747, 14.965], [2.196, 9.355, 11.165], [1.633, 2.525, 13.281], [7.174, 3.621, 10.892], [4.598, 0.019, 7.695], [3.506, 0.895, 5.394], [0.924, 6.164, 7.068], [7.426, 4.479, 6.45], [9.435, 8.549, 8.767], [1.215, 7.935, 16.438], [5.633, 9.367, 9.621], [1.912, 10.171, 6.999], [0.801, 6.593, 8.638], [9.848, 1.529, 6.402], [9.989, 2.957, 12.11], [10.312, 8.312, 15.726], [3.828, 8.836, 5.833], [8.999, 4.727, 14.754], [4.62, 3.964, 6.506], [4.406, 3.434, 10.8], [3.884, 6.01, 10.698], [0.081, 7.694, 9.548], [3.237, 8.404, 8.352], [5.937, 1.43, 10.212], [6.023, 2.52, 12.751], [7.111, 8.807, 14.14], [6.603, 10.46, 10.377], [7.57, 10.186, 7.65], [10.326, 7.128, 14.444], [2.565, 8.672, 6.877], [0.666, 5.081, 13.171], [9.697, 3.078, 6.808], [5.788, 2.718, 11.194], [5.302, 7.409, 16.689], [4.116, 6.93, 12.031], [2.15, 1.126, 6.277], [9.974, 0.565, 7.715], [9.91, 5.659, 6.685], [6.497, 2.114, 7.038], [3.325, 4.532, 10.293], [7.138, 0.727, 6.467], [9.788, 5.731, 13.779], [8.919, 4.444, 7.156], [8.658, 4.427, 8.775], [4.135, 9.626, 8.98], [7.316, 4.627, 9.632], [3.238, 10.202, 10.209], [4.656, 8.957, 16.459], [6.092, 4.233, 8.653], [2.986, 8.161, 11.967], [2.488, 2.455, 7.173], [8.942, 10.105, 8.533], [6.124, 3.7, 7.109], [1.508, 7.546, 6.394], [8.492, 1.073, 5.622], [7.365, 6.109, 10.265], [8.218, 0.041, 9.961], [9.926, 6.793, 10.698], [3.309, 4.565, 8.639], [6.03, 0.002, 5.521], [0.724, 1.404, 5.544], [1.9, 4.12, 11.027], [3.752, 2.322, 22.359], [5.502, 3.439, 22.64], [0.255, 4.849, 22.159], [5.495, 4.81, 24.109], [3.702, 6.621, 18.514], [7.282, -0.082, 20.008], [8.962, 7.744, 18.808], [7.255, 0.856, 23.75], [7.253, -0.401, 22.168], [8.985, 8.956, 20.503], [2.001, 10.06, 24.122], [7.249, 5.087, 20.11], [7.25, 7.573, 22.351], [4.097, 9.142, 18.073], [2.14, 8.922, 20.229], [5.77, 4.254, 16.342], [4.3, 5.475, 16.862], [1.964, 2.378, 19.056], [0.163, 5.127, 20.058], [3.779, -0.144, 19.94], [3.74, 4.85, 22.159], [9.053, 2.429, 18.72], [9.006, 3.438, 22.643], [8.999, 4.812, 24.11], [2.757, 5.608, 15.809], [5.416, 3.737, 20.449], [9.008, 10.06, 24.12], [5.503, 10.061, 24.123], [5.5, 8.691, 22.65], [3.715, 5.146, 20.087], [3.749, 10.098, 22.166], [7.41, 1.15, 18.346], [0.255, 2.323, 22.361], [3.746, 6.101, 23.744], [2.003, 3.44, 22.647], [0.234, -0.139, 20.06], [0.254, -0.4, 22.162], [0.248, 7.574, 22.354], [5.506, 2.003, 24.17], [1.995, 7.253, 24.174], [9.011, 3.718, 20.507], [5.516, 6.242, 20.238], [7.242, 8.944, 18.597], [3.754, 0.853, 23.75], [9.032, 0.972, 20.289], [2.016, 0.963, 20.456], [8.952, 8.186, 16.589], [2.005, 2.002, 24.177], [5.5, 7.25, 24.172], [8.937, 6.279, 20.292], [0.36, 1.234, 18.495], [7.247, 6.103, 23.739], [3.665, 4.042, 18.304], [7.245, 4.849, 22.155], [5.622, 7.696, 18.846], [9.0, 8.691, 22.646], [0.254, 0.852, 23.75], [7.356, 3.78, 18.626], [7.292, 6.376, 18.339], [1.741, 7.633, 18.613], [7.256, 2.324, 22.356], [8.996, 7.253, 24.171], [10.587, 6.441, 18.401], [2.129, 3.72, 20.551], [1.998, 8.691, 22.647], [3.748, 7.574, 22.36], [5.376, 8.93, 20.458], [0.155, 8.974, 18.615], [1.999, 4.811, 24.121], [9.004, 2.003, 24.177], [0.357, 3.73, 18.662], [0.248, 6.105, 23.744], [7.834, 10.158, 15.62], [1.081, 3.342, 15.942], [3.552, 1.318, 18.428], [8.531, 1.281, 14.095], [8.061, 3.149, 13.22], [1.453, 10.228, 12.251], [3.558, 8.82, 15.302], [0.082, 0.877, 13.388], [7.803, 4.753, 16.708], [5.526, 2.446, 18.578], [5.733, 10.121, 16.2], [4.054, 0.879, 13.903], [8.042, 8.201, 11.745], [8.911, 2.924, 16.8], [1.901, 6.237, 20.157], [5.5, 0.93, 20.158], [8.625, 5.783, 12.606], [2.351, 7.231, 14.501]]}, "notes_on_the_results": {"known_limit": "Where our DFT code holds a lanthanide's 4f shell in the core, it uses pslibrary's PAW files with an added f projector. That projector was set by agreement with VASP, so a repeat in VASP isn't wholly independent. "}, "run_times": ["melt and quench of 2 cells with the learned potential PET-MAD, 64 runs (162 atoms): 1,912 to 5,877 s each on 4 vCPUs (AMD EPYC, Intel Xeon).", "r²SCAN relaxation in our DFT code, 126 runs (162 atoms): 134 to 1,678 s each on 16 vCPUs (AMD EPYC, Intel Xeon).", "HSE06 single point in our DFT code, 4 runs (162 atoms): 499 to 772 s each on 16 vCPUs (AMD EPYC)."]}